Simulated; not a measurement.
{"formula": "C26H42N4", "space_group": "P-1", "property": "orbital make-up of the electronic states", "method": {"name": "r²SCAN+rVV10, with Löwdin's projections of the states", "program": "our DFT code", "known_error": "In our tests on 61 crystals, our DFT code and VASP agreed within 0.05 eV on a centre and 1 point on a share nine times in ten, but another choice of orbitals often changes a share by 10 to 60% of itself, and typically moves a centre by 0.1 eV, or by 0.3 for an early metal's d and 0.7 for a metal's p."}, "notes": ["Our DFT code projects the states on free atoms' orbitals, made orthogonal by Löwdin's method, and our own script averages over energy, so counts and shares are approximate.", "A shell's centre is the mean energy of the middle 80% of its filled states, over all its element's atoms, and its marks are the means around their 10% and 90% points. Its count includes its share of the bonds, so a formally empty shell has one too.", "Energies are from the valence-band top, and states are counted down to −12 eV. A shell may have gaps between its marks, so its centre is a mean and needn't be a level. Weight in a distant band can pull a mark far out, and the centre too.", "The shares of the highest filled and the lowest empty state are means over any states that are degenerate with them. Those within 0.3 eV can differ, since a flatter band nearby can outweigh that state.", "The rest of the states lies in shells that aren't named, such as most elements' outer s, or in no orbital, as between the atoms.", "The remaining notes are on the crystal's structure and ground state.", "In a crystal of molecules, the gap in r²SCAN+rVV10 was typically 35 to 45% narrower than by G₀W₀ in our tests."], "caution": "Some of these results are doubtful; see the notes after them.", "structure": {"cell": {"a": 6.652, "b": 6.529, "c": 13.314, "alpha": 95.53, "beta": 97.83, "gamma": 103.08}, "sites": [["C", "2i", 0.0166, 0.5097, 0.197], ["C", "2i", 0.0833, 0.8198, 0.926], ["C", "2i", 0.0729, 0.3744, 0.4301], ["C", "2i", 0.1349, 0.6125, 0.5894], ["C", "2i", 0.1572, 0.6907, 0.843], ["C", "2i", 0.2584, 0.1351, 0.6754], ["C", "2i", 0.2043, 0.4845, 0.5179], ["C", "2i", 0.2791, 0.0444, 0.7768], ["C", "2i", 0.396, 0.0477, 0.6064], ["C", "2i", 0.3521, 0.6223, 0.8897], ["C", "2i", 0.3847, 1.0441, 0.245], ["C", "2i", 0.4647, 0.8667, 0.6557], ["C", "2i", 0.5123, 0.0938, 0.8224], ["H", "2i", 0.0436, 0.6082, 0.136], ["H", "2i", 0.0944, 0.091, 0.6389], ["H", "2i", 0.0243, 0.3964, 0.7402], ["H", "2i", 0.035, 0.7188, 0.9835], ["H", "2i", 0.0505, 0.1229, 0.1059], ["H", "2i", 0.1913, 0.115, 0.8281], ["H", "2i", 0.1622, 0.4676, 0.2249], ["H", "2i", 0.129, 0.276, 0.3756], ["H", "2i", 0.2062, 0.9556, 0.9649], ["H", "2i", 0.3053, 0.308, 0.6902], ["H", "2i", 0.309, 0.9893, 0.5295], ["H", "2i", 0.2376, 0.9524, 0.2626], ["H", "2i", 0.3103, 0.5156, 0.9461], ["H", "2i", 0.3495, 0.1759, 0.2072], ["H", "2i", 0.3629, 0.4653, 0.5332], ["H", "2i", 0.4124, 0.5376, 0.8307], ["H", "2i", 0.5344, 0.1698, 0.599], ["H", "2i", 0.4768, 0.7561, 0.9289], ["H", "2i", 0.4629, 0.2228, 0.396], ["H", "2i", 0.419, 0.7375, 0.1774], ["H", "2i", 0.5347, 0.0645, 0.9019], ["N", "2i", 0.1818, 0.8155, 0.7553], ["N", "2i", 0.2777, 0.7163, 0.6789]], "relaxed_in": "r²SCAN+rVV10", "starting_structure": "a measured one from the Crystallography Open Database"}, "values": {"filled_shells": {"C 2p": {"electrons_per_atom": 2.9, "centre_eV": -5.89, "lower_mark_eV": -9.3, "upper_mark_eV": -3.2}, "H 1s": {"electrons_per_atom": 0.7, "centre_eV": -6.14, "lower_mark_eV": -9.9, "upper_mark_eV": -3.8}, "N 2p": {"electrons_per_atom": 3.2, "centre_eV": -4.94, "lower_mark_eV": -10.1, "upper_mark_eV": -0.4}}, "shares_within_0.3_eV_of_the_valence_band_top_percent": {"N 2p": 55, "C 2p": 34, "H 1s": 3, "the rest": 8}, "shares_within_0.3_eV_of_the_conduction_band_bottom_percent": {"C 2p": 88, "H 1s": 3, "the rest": 9}, "shares_of_the_highest_filled_state_percent": {"N 2p": 56, "C 2p": 33, "H 1s": 3, "the rest": 7}, "shares_of_the_lowest_empty_state_percent": {"C 2p": 86, "H 1s": 3, "N 2p": 1, "the rest": 10}}, "ground_state": {"method": "r²SCAN+rVV10", "program": "our DFT code", "energy_above_hull_meV_per_atom": 138, "magnetic_order": "none"}, "notes_on_the_results": {"notes": ["What a shell has below the lowest energy that is counted, as in the 2s bands of N, O and F, is left out, so its count can be short. That limit may run through a band here, so the marks and centres of N 2p may depend on it.", "The remaining notes are on the crystal's structure and ground state.", "The crystal's relaxation moved far from the starting structure.", "Its volume ends 7% smaller and its cell's b ends 10% shorter than in the measured structure from which it began. The calculation leaves out thermal and zero-point expansion."]}, "run_times": {"this_property": ["Our DFT code, r²SCAN+rVV10 single point with density of states (72 atoms, 48 k-points, 405-point k-mesh for the density of states): 2.6 min on 16 vCPUs (AMD EPYC)."]}}